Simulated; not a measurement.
{"formula": "KNiAu3(CN)6", "space_group": "P312", "property": "Mössbauer parameters", "of": {"nucleus": "197Au"}, "method": {"name": "r²SCAN", "program": "dft", "known_error": "Those of linear gold(I) were 11 to 38% too small, and those of square-planar gold(III) up to 1.9 mm/s off, most of all where the measured one is near zero. These runs use the DFT code's usual PAW data, as the ground state did."}, "notes": ["The hyperfine field rests on the calculated magnetic order, leaves out its orbital and dipolar parts, which can be as large, and isn't given as a value. It has hardly been tested at this nucleus, and may be several times off.", "Spin–orbit coupling is left out, which can move the gradients at and beside Au. In our tests it moved some heavy elements' by next to nothing, and Bi's in Bi₂Se₃ by over half.", "The gradients are those of the magnetic state, whose order, uneven filling of the orbitals or slight distortion can give a site a gradient or an asymmetry that the structure's symmetry forbids.", "The line was fitted to shifts from −1.47 to +2.45 mm/s, so one outside that range may be further off.", "The remaining notes are on the crystal's structure and ground state.", "With spin–orbit coupling a gap in r²SCAN is usually too narrow, so it needn't be nearer the real one than the gap without.", "r²SCAN can choose the wrong magnetic order, or give one to a crystal that really has none."], "caution": "The crystal's structure or ground state is in some doubt; see the notes after the results.", "values": {"sites": {"Au": {"isomer_shift_mm_per_s": null, "quadrupole_splitting_mm_per_s": -9.06, "Vzz_1e21_V_per_m2": -85.4, "asymmetry": 0.06, "Vzz_axis": "towards a neighbouring C", "contact_hyperfine_field_T": null}}}, "structure": {"cell": {"a": 6.815, "c": 7.671}, "sites": [["K", "1a", 0, 0, 0], ["Ni", "1c", "1/3", "2/3", 0], ["Au", "3k", 0.8289, 0.1711, 0.5], ["C", "6l", 0.3398, 0.0093, 0.2853], ["N", "6l", 0.0923, 0.4267, 0.1623]], "relaxed_in": "r²SCAN", "starting_structure": "a calculated one from the Materials Project"}, "ground_state": {"method": "r²SCAN", "program": "dft", "energy_above_hull_meV_per_atom": 228, "magnetic_order": "ferromagnetic", "kind_of_order_is_decided_in_this_method": false}, "notes_on_the_results": {"notes": ["The parameters are for atoms at rest. Velocities are for the γ ray of 77.3 keV. The splitting has the sign of eQVzz, for the ground level's tabulated quadrupole moment Q of +547 mb (Stone, IAEA, INDC(NDS)-0833, 2021).", "At Au the isomer shift comes out as +3.90 mm/s.", "At Au the calculation gives a contact hyperfine field of +10.3 T, counted as positive along the crystal's net spin moment.", "By Löwdin's projections in the DFT code, Au's d orbitals hold 9.50 electrons, and dxy + dx²−y² − (dxz + dyz)/2 − dz² is +0.38, with z along the axis of Vzz. These counts move charge from anions to cations, so they compare only between sites with like neighbours, and to about 0.03 electron. A positive imbalance makes Vzz more positive, but uneven p orbitals, which aren't counted, often outweigh it.", "The isomer shift is against a source in Pt, from the density at the nucleus by a straight line that is fitted to the measured shifts of 12 sites. It misses those by nearly a fifth of their range, so the shift isn't given as a value.", "The remaining notes are on the crystal's structure and ground state.", "The magnetic order is undecided, since the lowest states are too close to rank with confidence.", "The gap depends on the order: in r²SCAN and on the same k-points, another state, with opposed spins and no net moment, has a gap that is 0.09 eV wider.", "Without a U, the gap in r²SCAN of a compound with moments on an open d shell can be several times too narrow."]}, "run_times": {"this_property": ["r²SCAN single point with electric field gradients (17 atoms, 150 k-points, spin-polarised): 3.7 min on 4 vCPUs (Intel Xeon).", "r²SCAN single point (17 atoms, 150 k-points, spin-polarised): 30 s on 16 vCPUs (AMD EPYC).", "Together these used 23 vCPU-minutes."]}}